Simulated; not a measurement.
{"formula": "B6P", "space_group": "R-3m", "property": "sound speeds, the Debye temperature, and rough estimates of the thermal conductivity", "method": {"name": "Christoffel's equation for sound, starting from the crystal as relaxed in PBE", "program": "dft", "run_in": "PBE", "by_quantity": ["Debye temperature, longitudinal speed of sound, transverse speed of sound: PBE, from the elastic constants"], "in_general": "The elastic constants, from strained cells in the ground state's own method, give the speeds and the Debye temperature. Cahill's model gives the conductivity of a glass, and Slack's formula a rough one for the crystal, with no scattering calculated and the anharmonicity guessed from Poisson's ratio. In our test on 51 measured crystals, with r²SCAN's elastic constants, Slack's was typically off by a factor of 2.6, either way. The ground state's own program gives the stresses. Our own scripts fit the elastic constants to them, and apply the published formulas."}, "structure": {"cell": {"a": 5.994, "c": 11.853}, "sites": [["B", "18h", 0.1045, 0.8955, 0.3826], ["B", "18h", 0.1553, 0.8447, 0.5284], ["P", "6c", 0, 0, 0.095]], "relaxed_in": "PBE", "starting_structure": "a calculated one from the Materials Project"}, "values": {"longitudinal_sound_speed_of_a_polycrystal_in_km/s": 13.23, "shear_sound_speed_of_a_polycrystal_in_km/s": 8.57, "Debye_mean_of_the_sound_speeds_in_km/s": 9.4, "highest_sound_speed_in_any_direction_in_km/s": 13.54, "lowest_sound_speed_in_any_direction_in_km/s": 8.35, "acoustic_impedance_of_a_polycrystal_in_MRayl": 34.2, "Debye_temperature_from_the_elastic_constants_in_K": 1357, "least_lattice_thermal_conductivity_at_300_K_by_Cahill's_model_in_W/(m_K)": 1.8, "lattice_thermal_conductivity_at_300_K_by_Slack's_formula_in_W/(m_K)": 118.4}, "notes_on_the_results": {"notes": ["Sound, from the elastic constants by the DFT code's PBE: in a polycrystal 13.23 km/s lengthwise and 8.57 in shear, from a bulk modulus of 199 GPa, a shear modulus of 190 GPa and a density of 2.59 g/cm³. Its acoustic impedance is 34.2 MRayl.", "The three waves' speeds in km/s are 13.46, 8.80 and 8.48 along a; 12.47, 8.70 and 8.70 along c. Over all directions they range from 8.35 to 13.54.", "Debye temperature: 1357 K, from a mean speed of 9.40 km/s, which is over the single crystal's directions and weights the slowest waves most.", "Cahill's model gives 1.80 W/(m K) at 300 K for the conductivity that its lattice would have as a glass, which is roughly the least that it could have.", "Slack's formula gives 120 W/(m K) at 300 K, for 14 atoms in the primitive cell and a Grüneisen parameter of 1.07, which is only guessed from Poisson's ratio, 0.14. No scattering of phonons was calculated."]}, "run_times": {"this_calculation": ["PBE relaxation in a fixed cell for the elastic constants, 4 runs (14 atoms, 175 k-points): from 4 s (4 steps) to 5 s (5 steps) on 16 vCPUs (AMD EPYC), summing to 18 s."]}}